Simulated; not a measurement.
{"formula": "Rh3Te2", "space_group": "Cmcm", "property": "surface energy and work function", "of": {"face": "(0 0 1)", "termination": "half a plane of Te, with Rh at 0.46 Å beneath it as cut"}, "method": {"name": "r²SCAN on a slab", "program": "dft", "known_error": "In our r²SCAN tests, work functions were 0.2 eV too low on average and up to 0.7 (37 faces of 16 crystals), and five elements' mean surface energies within 21% of measurement; compounds' are untested."}, "notes": ["The surface stress is rough: in our test on one face of a metal, it went from 0.8 to 1.9 N/m with the mesh and the thickness.", "The cut leaves half of one plane on each side, and a face that ends in a whole plane can have very different values.", "The cut breaks 25.8 Rh–Te (2.63 to 2.78 Å) and 17.2 Rh–Rh (2.87 to 3.05 Å) bonds per nm², for the two new faces together.", "The slab is bare and stoichiometric. A learned potential (PET-OMat) chose its cut and starting positions, from which r²SCAN relaxed it. A reconstruction may have been missed, and no other thickness was tried.", "The values leave out spin–orbit coupling.", "The remaining notes are on the crystal's structure and ground state.", "A real form can lie above another if it is made at high pressure or temperature. DFT can also misrank two forms, as r²SCAN puts rutile above anatase, and hcp Co above bcc."], "values": {"surface_energy_J_per_m2": 1.05, "work_function_eV": 4.51, "tensile_surface_stress_averaged_over_directions_N_per_m": 0.8, "outer_atoms_move_out_from_slab_middle_A": {"Te": 0.05}}, "structure": {"cell": {"a": 3.705, "b": 12.541, "c": 7.763}, "sites": [["Rh", "4c", 0, 0.4635, 0.25], ["Rh", "8f", 0, 0.3391, 0.5599], ["Te", "4a", 0, 0, 0], ["Te", "4c", 0, 0.2535, 0.25]], "relaxed_in": "r²SCAN", "starting_structure": "a measured one from the Crystallography Open Database", "slab": {"atoms": 40, "thickness_A": 15.5, "surface_cell": {"a": 6.54, "b": 7.41, "gamma": 106.5}}}, "ground_state": {"method": "r²SCAN", "program": "dft", "energy_above_hull_meV_per_atom": 36, "magnetic_order": "none"}, "notes_on_the_results": {"notes": ["The remaining notes are on the crystal's structure and ground state.", "Another structure of this formula, one from Alexandria in space group P2_1/m, lies 26 meV per atom below the crystal."]}, "run_times": {"this_property": ["The learned potential PET-OMat, first guess at the structure, which DFT may not use (10 atoms): 8 s on 4 vCPUs (Intel Xeon).", "The learned potential PET-OMat, screening and relaxations of candidate slabs, 3 runs (at most 112 atoms): from 35 s (1 face) to 8.1 min (13 faces) on 16 vCPUs (AMD EPYC), summing to 9.6 min.", "r²SCAN relaxation in a fixed cell (30 atoms, 30 k-points, cell with vacuum, 7 steps): 74 s on 16 vCPUs (AMD EPYC).", "r²SCAN single point (30 atoms, 63 k-points, cell with vacuum): 65 s on 16 vCPUs (AMD EPYC).", "r²SCAN single point, 2 runs (10 atoms): 90 s (1,197 k-points) and 5.6 min (1,225 k-points) on 4 vCPUs.", "r²SCAN relaxation in a fixed cell, 2 runs (cell with vacuum): 57 s (60 atoms, 15 k-points, 7 steps) and 75 s (40 atoms, 30 k-points, 4 steps) on 16 vCPUs (AMD EPYC).", "r²SCAN single point, 3 runs: from 41 s (20 atoms, 648 k-points) to 91 s (40 atoms, 72 k-points, cell with vacuum) on 16 vCPUs (AMD EPYC), summing to 3.2 min.", "Together these used 5.1 vCPU-hours.", "These runs were for 3 cuts of its faces together."]}}